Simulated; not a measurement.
{"formula": "NaB12CP", "space_group": "Ima2", "property": "electric field gradients and quadrupole couplings", "method": {"name": "r²SCAN", "program": "dft", "known_error": "In our tests on 74 crystals, 83 quadrupole couplings of various elements lay typically 10% from the measured ones, and within 25% four times in five, though small ones can be far off."}, "notes": ["The gradients are for atoms at rest. Vzz is the tensor's principal value of largest size. A coupling is the size of eQVzz/h, for the isotope's tabulated quadrupole moment Q (Stone, IAEA, INDC(NDS)-0833, 2021). A site's number counts its element's sites in the structure's order.", "The remaining notes are on the crystal's structure and ground state.", "The gap in r²SCAN is typically 20 to 30% too narrow, by our tests."], "values": {"sites": {"Na": {"Vzz_1e21_V_per_m2": 0.73, "asymmetry": 0.68, "isotope": "23Na", "quadrupole_coupling_size_MHz": 1.83, "highest_NQR_line_MHz": 0.984}, "B1": {"Vzz_1e21_V_per_m2": 0.36, "asymmetry": 0.8, "Vzz_axis": "at 89° to its shortest bond (to C)", "isotope": "11B", "quadrupole_coupling_size_MHz": 0.349, "highest_NQR_line_MHz": 0.192}, "B2": {"Vzz_1e21_V_per_m2": 0.28, "asymmetry": 0.33, "Vzz_axis": "at 83° to its shortest bond (to B)", "isotope": "11B", "quadrupole_coupling_size_MHz": 0.273, "highest_NQR_line_MHz": 0.139}, "B3": {"Vzz_1e21_V_per_m2": -1.3, "asymmetry": 0.1, "Vzz_axis": "along c (towards a neighbouring B)", "isotope": "11B", "quadrupole_coupling_size_MHz": 1.28, "highest_NQR_line_MHz": 0.639}, "B4": {"Vzz_1e21_V_per_m2": -1.33, "asymmetry": 0.08, "Vzz_axis": "towards a neighbouring B", "isotope": "11B", "quadrupole_coupling_size_MHz": 1.31, "highest_NQR_line_MHz": 0.655}, "B5": {"Vzz_1e21_V_per_m2": -0.54, "asymmetry": 0.67, "Vzz_axis": "towards a neighbouring C", "isotope": "11B", "quadrupole_coupling_size_MHz": 0.528, "highest_NQR_line_MHz": 0.283}, "B6": {"Vzz_1e21_V_per_m2": 0.29, "asymmetry": 0.39, "Vzz_axis": "at 86° to its shortest bond (to B)", "isotope": "11B", "quadrupole_coupling_size_MHz": 0.287, "highest_NQR_line_MHz": 0.147}, "B7": {"Vzz_1e21_V_per_m2": -0.8, "asymmetry": 0.37, "Vzz_axis": "towards a neighbouring B", "isotope": "11B", "quadrupole_coupling_size_MHz": 0.79, "highest_NQR_line_MHz": 0.404}, "B8": {"Vzz_1e21_V_per_m2": -1.01, "asymmetry": 0.28, "Vzz_axis": "towards a neighbouring B", "isotope": "11B", "quadrupole_coupling_size_MHz": 0.993, "highest_NQR_line_MHz": 0.503}, "C": {"Vzz_1e21_V_per_m2": 2.46, "asymmetry": 0.02}, "P": {"Vzz_1e21_V_per_m2": 4.68, "asymmetry": 0.02}}}, "structure": {"cell": {"a": 5.754, "b": 8.201, "c": 10.252}, "sites": [["Na", "4b", 0.25, 0.0877, 0], ["B", "4b", 0.25, 0.5717, 0.1528], ["B", "4b", 0.25, 0.5934, 0.8315], ["B", "4b", 0.25, 0.7153, 0.4103], ["B", "4b", 0.25, 0.726, 0.5764], ["B", "8c", 0.0067, 0.1968, 0.6612], ["B", "8c", 0.0067, 0.713, 0.8225], ["B", "8c", 0.0871, 0.5918, 0.6847], ["B", "8c", 0.0908, 0.5838, 0.3025], ["C", "4b", 0.25, 0.1198, 0.5969], ["P", "4b", 0.25, 0.115, 0.4134]], "relaxed_in": "r²SCAN", "starting_structure": "a guess, made by putting other elements into another crystal's structure, and relaxing or resizing it with learned potentials"}, "ground_state": {"method": "r²SCAN", "program": "dft", "energy_above_hull_meV_per_atom": 0, "magnetic_order": "none"}, "notes_on_the_results": {"notes": ["By Löwdin's projections, B3's p orbital along the axis of Vzz holds 0.94 electrons, and the two across it 0.75 each on average; B4's p orbital along the axis of Vzz holds 0.93 electrons, and the two across it 0.76 each on average; B8's p orbital along the axis of Vzz holds 0.93 electrons, and the two across it 0.76 each on average. These counts move charge from anions to cations, so they compare only between sites with like neighbours, and to about 0.03 electron. In our tests an imbalance of under 0.2 electron followed the gradient poorly."]}, "run_times": {"this_property": ["r²SCAN single point with electric field gradients (30 atoms, 192 k-points): 7 s on 16 vCPUs (Intel Xeon).", "r²SCAN single point (30 atoms, 192 k-points): 19 s on 16 vCPUs (Intel Xeon).", "Together these used 6.9 vCPU-minutes."]}}